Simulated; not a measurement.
{"formula": "Mg5Ag6Sn", "space_group": "Cmmm", "property": "relaxed structure and formation energy", "method": {"name": "r²SCAN", "program": "dft", "known_error": "On alloys and other crystals with few anions or none in our tests, it missed measured formation enthalpies by 0.05 eV per atom and volumes by 1.5% on average. Its competing phases and elements may have used any of our builds. Put on one zero, their energies agreed within 0.13 meV per atom in nine of ten, but about one magnetic run in fifty ended in another state."}, "notes": ["A learned potential took the relaxation's first steps, and DFT finished it. No distortion of lower symmetry was looked for, except any that an order of spins or orbitals brings, so the crystal may be unstable against one.", "The values with spin–orbit coupling rest on a further run, with no atom moved. All the others leave it out.", "The hull is built from a list of measured and predicted phases of these elements, in the same method. Most of those were relaxed by a learned potential and then loosely by DFT, which in a few left the potential's cell as it was.", "In our tests the cohesive energies of 22 transition metals missed by 0.4 eV per atom on average, and a compound carries its elements' errors in proportion.", "The states at the Fermi level are averaged over about 0.1 eV.", "A label such as Mg1 counts that element's sites, in the structure's order.", "The formation energy is relative to hcp Mg, fcc Ag and grey Sn.", "Our list of phases has no other structure of this formula, so none was compared.", "r²SCAN puts grey tin, the reference for Sn, about 0.1 eV per atom too far below white tin, the metal (against the real difference in Mehl et al., arXiv:2010.07168). So a metal's formation energy can be about 0.1 eV too high for each Sn atom, as our fit to measured intermetallics also finds, with a wide scatter. That changes its energy above the hull only where elemental Sn is a competing phase."], "values": {"formation_energy_eV_per_atom": -0.167, "energy_above_hull_meV_per_atom": 16, "cohesive_energy_eV_per_atom": 2.59, "band_gap_eV": 0.0, "states_at_fermi_level_per_eV_per_atom": 0.22, "unenhanced_sommerfeld_coefficient_mJ_per_K2_per_mol_of_atoms": 0.52, "density_g_per_cm3": 6.67, "volume_Å3_per_atom": 18.41, "magnetic_order": "none", "formation_energy_with_spin_orbit_eV_per_atom": -0.168, "band_gap_with_spin_orbit_eV": 0.0, "states_at_fermi_level_with_spin_orbit_per_eV_per_atom": 0.22, "dimensions_of_bonding": 3, "is_polar": false, "nearest_neighbours_Å": {"Mg–Ag": 2.8, "Ag–Sn": 2.95}, "neighbours": {"Mg1": "8 Ag (4 at 2.80 and 4 at 2.92 Å), 4 Mg at 3.30 Å and 2 Sn at 3.42 Å", "Mg2": "8 Ag (2 at 2.80, 2 at 2.83 and 4 at 2.87 Å) and 4 Mg (2 at 3.24 and 2 at 3.30 Å)", "Mg3": "8 Ag (2 at 2.87, 4 at 2.89 and 2 at 2.94 Å), 2 Sn at 3.26 Å and 4 Mg (2 at 3.33 and 2 at 3.42 Å)", "Ag1": "6 Mg (2 at 2.80, 2 at 2.83 and 2 at 2.94 Å), 2 Sn at 2.96 Å and 5 Ag (1 at 3.15 and 4 at 3.33 Å)", "Ag2": "7 Mg at 2.80 to 2.92 Å, 1 Sn at 2.95 Å and 6 Ag at 3.20 to 3.46 Å", "Sn": "8 Ag (4 at 2.95 and 4 at 2.96 Å) and 6 Mg (4 at 3.26 and 2 at 3.42 Å)"}, "lowest_mixture_of_other_formulas": [{"formula": "MgAg", "space_group": "Pm-3m", "share_of_atoms": 0.583, "formation_energy_eV_per_atom": -0.211, "structure_is_from": "the Materials Project"}, {"formula": "MgAgSn", "space_group": "F-43m", "share_of_atoms": 0.25, "formation_energy_eV_per_atom": -0.153, "structure_is_by_analogy": true}, {"formula": "MgAg3", "space_group": "Cmcm", "share_of_atoms": 0.167, "formation_energy_eV_per_atom": -0.13, "structure_is_by_analogy": true}], "energy_above_that_mixture_meV_per_atom": 16}, "structure": {"cell": {"a": 4.638, "b": 13.946, "c": 6.831}, "sites": [["Mg", "2a", 0, 0, 0], ["Mg", "4i", 0, 0.3313, 0], ["Mg", "4j", 0, 0.3355, 0.5], ["Ag", "4l", 0, 0.5, 0.2305], ["Ag", "8n", 0, 0.171, 0.2469], ["Sn", "2d", 0, 0, 0.5]], "relaxed_in": "r²SCAN", "before_relaxation": {"source": "a calculated one from the Alexandria database", "space_group": "Cmmm", "cell": {"a": 4.725, "b": 14.159, "c": 6.79}, "sites": [["Mg", "2a", 0, 0, 0], ["Mg", "4i", 0, 0.332, 0], ["Mg", "4j", 0, 0.3348, 0.5], ["Ag", "4l", 0, 0.5, 0.2312], ["Ag", "8n", 0, 0.1714, 0.2475], ["Sn", "2d", 0, 0, 0.5]]}}, "notes_on_the_results": {"notes": ["The relaxed crystal is itself among the listed phases, one from Alexandria.", "No lower state came from starting with parallel spins."]}, "run_times": {"relaxation_and_ground_state": ["The learned potential PET-MAD, first guess at the structure, which DFT may not use (12 atoms): 12 s on 4 vCPUs (AMD EPYC).", "r²SCAN single point, 4 runs (12 atoms): from 12 s (144 k-points, light settings) to 19 s (144 k-points, spin-polarised, light settings) on 4 vCPUs (AMD EPYC), summing to 64 s.", "r²SCAN single point (12 atoms, 432 k-points): 11 s on 16 vCPUs (AMD EPYC).", "r²SCAN relaxation, 2 runs (12 atoms): 12 s (200 k-points, 5 steps) and 17 s (432 k-points, 4 steps) on 16 vCPUs (AMD EPYC).", "r²SCAN single point with band energies (12 atoms, 192 k-points, bands at 190 k-points): 12 s on 16 vCPUs (AMD EPYC).", "r²SCAN single point with density of states (12 atoms, 135 k-points, 1,080-point k-mesh for the density of states): 12 s on 16 vCPUs (AMD EPYC).", "r²SCAN+SOC single point with density of states (12 atoms, 135 k-points, 1,080-point k-mesh for the density of states): 48 s on 16 vCPUs (AMD EPYC).", "Together these used 35 vCPU-minutes."]}}